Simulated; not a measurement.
{"formula": "Ti5MnRh4", "space_group": "P4/mmm", "property": "Bader charges", "method": {"name": "r²SCAN, with Bader's analysis of the density", "program": "our DFT code", "known_error": "In our tests on over 100 crystals, our DFT code's and VASP's mean charges of an element differed by 0.01 e in the median, and by about 0.3 e at most, in perchlorates, where our DFT code's match a calculation with all the electrons."}, "notes": ["Sites are numbered by element in the order of the structure's list, and are given only where an element's atoms differ by 0.05 e or more.", "A Bader charge is not an oxidation state: in a salt it's usually smaller, and in an alloy it also counts how the atoms share the space.", "Our own script averages the atoms' charges, and gives any maximum of the density on a bond between two like atoms of a non-metal or metalloid to those atoms.", "Electrons between the atoms, as in an electride, count as an atom's unless the density has a maximum there.", "The remaining notes are on the crystal's structure and ground state.", "r²SCAN can give a metal moments that are too large, or that the real one lacks, and can choose the wrong order."], "caution": "The crystal's structure or ground state is in some doubt; see the notes after the results.", "structure": {"cell": {"a": 2.983, "c": 16.179}, "sites": [["Ti", "1a", 0, 0, 0], ["Ti", "2g", 0, 0, 0.2087], ["Ti", "2g", 0, 0, 0.4119], ["Mn", "1d", 0.5, 0.5, 0.5], ["Rh", "2h", 0.5, 0.5, 0.1128], ["Rh", "2h", 0.5, 0.5, 0.3092]], "relaxed_in": "r²SCAN", "starting_structure": "a calculated one from the Alexandria database"}, "values": {"mean_charges_e": {"Ti": 1.38, "Mn": -1.17, "Rh": -1.44}, "charges_of_unlike_sites_e": {"Ti1": 1.38, "Ti2": 1.48, "Ti3": 1.29}, "mean_basin_volumes_Å3": {"Ti": 9.6, "Mn": 15.9, "Rh": 20.0}}, "ground_state": {"method": "r²SCAN", "program": "our DFT code", "energy_above_hull_meV_per_atom": 19, "magnetic_order": "antiferromagnetic", "kind_of_order_is_decided_in_this_method": false}, "notes_on_the_results": {"notes": ["The remaining notes are on the crystal's structure and ground state.", "The magnetic order is undecided, since the lowest states are too close to rank with confidence."]}, "run_times": {"this_property": ["Our DFT code, r²SCAN single point with Bader charges (20 atoms, 288 k-points, spin-polarised): 60 s on 16 vCPUs (AMD EPYC)."]}}